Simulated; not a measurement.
{"formula": "C14H20CuN4O12Zn", "space_group": "P-1", "property": "Bader charges", "method": {"name": "r²SCAN+rVV10, with Bader's analysis of the density", "program": "our DFT code", "known_error": "In our tests on over 100 crystals, our DFT code's and VASP's mean charges of an element differed by 0.01 e in the median, and by about 0.3 e at most, in perchlorates, where our DFT code's match a calculation with all the electrons."}, "notes": ["Sites are numbered by element in the order of the structure's list, and are given only where an element's atoms differ by 0.05 e or more.", "A Bader charge is not an oxidation state: in a salt it's usually smaller, and in an alloy it also counts how the atoms share the space.", "Our own script averages the atoms' charges, and gives any maximum of the density on a bond between two like atoms of a non-metal or metalloid to those atoms.", "The remaining notes are on the crystal's structure and ground state.", "r²SCAN binds monovalent Cu in oxides too weakly against divalent Cu and the metal, by about 0.1 eV for each Cu atom in our test against measurement. So it makes Cu₂O unstable against CuO and Cu, though the real one is stable.", "Without a U, the gap in r²SCAN+rVV10 of a compound with moments on an open d shell can be several times too narrow.", "r²SCAN+rVV10 can choose the wrong magnetic order, or give one to a crystal that really has none."], "caution": "The crystal's structure or ground state is in some doubt; see the notes after the results.", "structure": {"cell": {"a": 7.045, "b": 8.315, "c": 9.229, "alpha": 102.93, "beta": 105.85, "gamma": 108.4}, "sites": [["N", "2i", -0.005, 0.7505, 0.9555], ["N", "2i", 0.3148, 0.1204, 0.0401], ["H", "2i", -0.0056, 0.7068, 0.8427], ["H", "2i", 0.1284, 0.7522, 0.0353], ["H", "2i", 0.179, 0.3493, 0.9107], ["H", "2i", 0.2464, 0.5116, 0.099], ["H", "2i", 0.2698, 0.3685, 0.4343], ["H", "2i", 0.3233, 0.5516, 0.4033], ["H", "2i", 0.3333, 0.0908, 0.933], ["H", "2i", 0.4067, 0.0742, 0.1118], ["H", "2i", 0.4235, 0.3481, 0.2401], ["H", "2i", 0.5342, 0.3913, 0.0966], ["Cu", "1a", 0, 0, 0], ["Zn", "1g", 0, 0.5, 0.5], ["C", "2i", 0.1054, 0.8215, 0.4388], ["C", "2i", 0.1515, 0.986, 0.3973], ["C", "2i", 0.2054, 0.3695, 0.0368], ["C", "2i", 0.2575, 0.8635, 0.5987], ["C", "2i", 0.3434, 0.1263, 0.5329], ["C", "2i", 0.3866, 0.3172, 0.112], ["C", "2i", 0.4074, 0.0522, 0.6596], ["O", "2i", 0.0403, 0.3326, 0.6401], ["O", "2i", 0.0504, 0.0098, 0.2772], ["O", "2i", 0.2018, 0.4443, 0.392], ["O", "2i", 0.2505, 0.7497, 0.6682], ["O", "2i", 0.43, 0.2842, 0.5379], ["O", "2i", 0.4454, 0.8664, 0.2065]], "relaxed_in": "r²SCAN+rVV10", "starting_structure": "a measured one from the Crystallography Open Database"}, "values": {"mean_charges_e": {"N": -1.12, "H": 0.32, "Cu": 1.11, "Zn": 1.41, "C": 0.72, "O": -1.22}, "charges_of_unlike_sites_e": {"H1": 0.45, "H2": 0.44, "H3": 0.07, "H4": 0.04, "H5": 0.64, "H6": 0.64, "H7": 0.42, "H8": 0.44, "H9": 0.05, "H10": 0.04, "C1": 0.84, "C2": 0.94, "C3": 0.31, "C4": 0.85, "C5": 0.86, "C6": 0.34, "C7": 0.93, "O1": -1.19, "O2": -1.21, "O3": -1.26, "O4": -1.2, "O5": -1.23, "O6": -1.21}, "mean_basin_volumes_Å3": {"N": 12.8, "H": 4.3, "Cu": 10.1, "Zn": 9.2, "C": 7.2, "O": 16.7}}, "ground_state": {"method": "r²SCAN+rVV10", "program": "our DFT code", "energy_above_hull_meV_per_atom": 200, "magnetic_order": "ferromagnetic", "kind_of_order_is_decided_in_this_method": false}, "notes_on_the_results": {"notes": ["The remaining notes are on the crystal's structure and ground state.", "The magnetic order is undecided, since the lowest states are too close to rank with confidence. The spins lie 7.0 Å or more apart and hardly couple, so they would be paramagnetic at all but the lowest temperatures."]}, "run_times": {"this_property": ["Our DFT code, r²SCAN+rVV10 single point with Bader charges (52 atoms, 96 k-points, spin-polarised): 1.8 min on 16 vCPUs (AMD EPYC)."]}}